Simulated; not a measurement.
{"material": "monolayer PdSe₂ on PdTe₂", "family": "contacts to monolayer semiconductors", "design": {"channel": "PdSe2", "contact": "PdTe2", "face": null}, "system": "monolayer PdSe₂ on PdTe₂", "channel": "PdSe₂", "contact": "PdTe₂", "contact_structure": "1T", "contact_face": "(0001)", "method": "One unstrained sheet on a slab of the contact, relaxed in r²SCAN+rVV10 by our DFT code, with 0.1 eV of Gaussian smearing, from a structure that the learned potential PET-MAD had chosen and relaxed. The free sheet's HSE06 band edges, with spin–orbit shifts from r²SCAN in VASP, are placed by the electrostatic potential at the sheet's innermost atoms. The values are the cells' weighted mean.", "check_against_measurements": {"summary": "Against published spectra of 18 monolayers on clean conductors (such as those of Bruix et al.), hole barriers were 0.20 eV off (root mean square, and 0.64 at worst), and the change from one channel to another 0.13 eV off, while three monolayer transistors' electron barriers (Xing et al. and Liu et al.) were 0.16 to 0.63 eV under the calculated ones. The change from one contact to another is much less sure: in those spectra it was 0.23 eV off, no better than predicting no change (0.20), and in devices, mostly of thicker flakes that were calculated as one sheet, it was 0.34 eV off against 0.42, a gain that rests on one laboratory's series, with only 5 of 14 large calculated changes measured at half their size or more. One more measured contact gave no result, as its relaxation didn't settle. A later comparison, with one spectrum each of MoSSe, WSSe, PtTe₂, phosphorene, arsenene and PbI₂ (such as that of Sakano et al.), was worse: their hole barriers were 0.38 eV off (0.73 for phosphorene), and a change of channel 0.41 eV, against 0.73 for predicting none. Beyond those, only the dichalcogenides of Mo and W, PtSe₂, InSe and GaSe were compared. The other properties, the metallic compounds and most of the other contacts weren't.", "properties": {"electron barrier": {"bar": "missed, with an error of 0.23 eV in a change of contact in spectra, against 0.20 for predicting no change, though it met the bar in devices and, over all the spectra, for a change of channel", "least_change_taken_as_resolved": "0.45 eV"}, "hole barrier": {"bar": "missed, with an error of 0.23 eV in a change of contact in spectra, against 0.20 for predicting no change, though it met the bar in devices and, over all the spectra, for a change of channel", "least_change_taken_as_resolved": "0.45 eV"}}, "failed": {"a barrier's change between two contacts, against spectra": "an error in a change of 0.23 eV, against a bar of 0.40 and 0.20 for predicting no change, though it beat that against devices"}}, "limits": "This is an ideal, clean and static contact to an undoped sheet, unlike a metal that is evaporated straight onto one. The free sheet's edges are moved rigidly, which leaves out the contact's screening of the gap and the mixing of their states. Barriers read from transistors can be far lower. Only pure Fe, Co and Ni have spin, and no charge density wave is looked for, though a contact's free top layer can relax into one. The sheet can shift one thin slab's work function by up to about 0.3 eV.", "definitions": "The electron barrier is the sheet's conduction edge less the Fermi level, and the hole barrier the Fermi level less its valence edge. The spacing is between the two facing planes of atoms. The work of separation parts the two without letting either relax.", "free_sheet": {"structure": "pentagonal", "lattice_A": [5.642, 5.847], "ionisation_energy_eV": 5.971, "electron_affinity_eV": 3.726}, "values": {"electron_barrier_eV": 1.001, "hole_barrier_eV": 1.244, "work_function_of_slab_underside_eV": 4.797, "vacuum_level_change_on_adding_sheet_eV": -0.021, "rigid_work_of_separation_J_per_m2": 0.319, "spacing_between_outer_planes_A": 3.069}, "cells": [{"contact_thickness": "2 layers", "contact_strains": [0.0221, -0.0264], "area_A2": 197.9, "weight": 1, "values": {"electron_barrier_eV": 1.001, "hole_barrier_eV": 1.244, "work_function_of_slab_underside_eV": 4.797, "vacuum_level_change_on_adding_sheet_eV": -0.021, "rigid_work_of_separation_J_per_m2": 0.319, "spacing_between_outer_planes_A": 3.069}, "largest_force_eV_per_A": 0.03, "structure_from_learned_potential": {"cell_A": [[5.642, 5.847, 0.0], [-16.925, 17.54, 0.0], [0.0, 0.0, 26.809]], "symbols": ["Se", "Se", "Pd", "Pd", "Se", "Se", "Se", "Se", "Pd", "Pd", "Se", "Se", "Se", "Se", "Pd", "Pd", "Se", "Se", "Se", "Se", "Pd", "Pd", "Se", "Se", "Se", "Se", "Pd", "Pd", "Se", "Se", "Se", "Se", "Pd", "Pd", "Se", "Se", "Te", "Te", "Te", "Te", "Te", "Te", "Te", "Te", "Te", "Te", "Te", "Te", "Te", "Te", "Pd", "Pd", "Pd", "Pd", "Pd", "Pd", "Pd", "Pd", "Pd", "Pd", "Pd", "Pd", "Pd", "Pd", "Te", "Te", "Te", "Te", "Te", "Te", "Te", "Te", "Te", "Te", "Te", "Te", "Te", "Te", "Te", "Te", "Te", "Te", "Te", "Te", "Te", "Te", "Te", "Te", "Te", "Te", "Te", "Te", "Pd", "Pd", "Pd", "Pd", "Pd", "Pd", "Pd", "Pd", "Pd", "Pd", "Pd", "Pd", "Pd", "Pd", "Te", "Te", "Te", "Te", "Te", "Te", "Te", "Te", "Te", "Te", "Te", "Te", "Te", "Te"], "positions_A": [[-21.693, 34.642, 19.809], [-20.122, 37.607, 19.712], [-19.488, 35.355, 18.998], [-16.629, 38.253, 18.97], [-18.845, 38.913, 18.2], [-17.258, 36.016, 18.23], [-21.738, 40.524, 19.506], [-20.088, 43.43, 19.547], [-19.486, 41.182, 18.812], [-16.661, 44.112, 18.792], [-18.886, 44.769, 17.98], [-17.207, 41.809, 18.189], [-16.096, 28.811, 19.587], [-14.425, 31.728, 19.547], [-13.881, 29.485, 18.773], [-11.053, 32.414, 18.794], [-13.248, 33.113, 18.011], [-11.648, 30.15, 18.04], [-16.01, 34.626, 19.691], [-14.404, 37.548, 19.705], [-13.837, 35.348, 18.803], [-11.011, 38.279, 18.84], [-13.261, 38.982, 18.198], [-11.62, 36.05, 18.045], [-10.387, 22.95, 19.588], [-8.811, 25.87, 19.569], [-8.214, 23.655, 18.711], [-5.383, 26.59, 18.767], [-7.618, 27.328, 18.135], [-5.995, 24.362, 17.97], [-10.498, 28.828, 19.652], [-8.888, 31.752, 19.738], [-8.266, 29.528, 18.94], [-5.409, 32.435, 18.874], [-7.669, 33.05, 18.147], [-6.05, 30.211, 18.2], [-11.57, 13.128, 15.01], [-12.716, 16.798, 14.968], [-6.306, 8.469, 15.126], [-7.532, 12.25, 15.114], [-8.751, 16.032, 15.055], [-9.876, 19.724, 15.026], [0.202, 0.026, 15.033], [-0.971, 3.877, 15.108], [-2.257, 7.594, 15.162], [-3.487, 11.406, 15.167], [-4.695, 15.162, 15.16], [2.984, 2.936, 15.027], [1.834, 6.778, 15.158], [0.566, 10.518, 15.177], [-9.276, 13.75, 13.699], [-10.481, 17.498, 13.616], [-4.028, 9.129, 13.801], [-5.249, 12.9, 13.772], [-6.455, 16.66, 13.728], [-13.316, 14.572, 13.593], [-14.524, 18.276, 13.608], [1.243, 4.55, 13.725], [0.006, 8.272, 13.8], [-1.211, 12.04, 13.797], [-8.075, 9.973, 13.759], [-11.7, 21.193, 13.659], [4.06, 7.459, 13.751], [-2.816, 5.353, 13.785], [-11.03, 15.233, 12.274], [-12.286, 18.976, 12.248], [-5.798, 10.639, 12.417], [-6.996, 14.402, 12.373], [-8.209, 18.135, 12.289], [-15.135, 16.036, 12.253], [0.642, 2.322, 12.335], [-0.574, 6.045, 12.404], [-1.768, 9.787, 12.441], [-2.984, 13.548, 12.423], [-9.832, 11.47, 12.373], [3.479, 5.238, 12.353], [2.245, 8.95, 12.424], [-4.596, 6.871, 12.439], [-11.686, 12.946, 9.744], [-12.895, 16.704, 9.744], [-6.448, 8.352, 9.744], [-7.656, 12.111, 9.744], [-8.865, 15.869, 9.744], [-10.074, 19.628, 9.744], [0.0, 0.0, 9.744], [-1.209, 3.758, 9.744], [-2.418, 7.517, 9.744], [-3.627, 11.276, 9.744], [-4.836, 15.034, 9.744], [2.821, 2.923, 9.744], [1.612, 6.682, 9.744], [0.403, 10.44, 9.744], [-9.403, 13.642, 8.386], [-10.612, 17.4, 8.386], [-4.164, 9.048, 8.386], [-5.373, 12.807, 8.386], [-6.582, 16.565, 8.386], [-13.432, 14.477, 8.386], [-14.641, 18.236, 8.386], [1.075, 4.454, 8.386], [-0.134, 8.213, 8.386], [-1.343, 11.972, 8.386], [-8.194, 9.884, 8.386], [-11.82, 21.159, 8.386], [3.895, 7.378, 8.386], [-2.955, 5.29, 8.386], [-11.149, 15.173, 7.0], [-12.358, 18.932, 7.0], [-5.91, 10.58, 7.0], [-7.119, 14.338, 7.0], [-8.328, 18.096, 7.0], [-15.178, 16.008, 7.0], [0.537, 2.227, 7.0], [-0.672, 5.986, 7.0], [-1.88, 9.744, 7.0], [-3.089, 13.503, 7.0], [-9.94, 11.415, 7.0], [3.358, 5.15, 7.0], [2.149, 8.909, 7.0], [-4.701, 6.821, 7.0]]}, "structure_after_dft": {"cell_A": [[5.642, 5.847, 0.0], [-16.925, 17.54, 0.0], [0.0, 0.0, 26.809]], "symbols": ["Se", "Se", "Pd", "Pd", "Se", "Se", "Se", "Se", "Pd", "Pd", "Se", "Se", "Se", "Se", "Pd", "Pd", "Se", "Se", "Se", "Se", "Pd", "Pd", "Se", "Se", "Se", "Se", "Pd", "Pd", "Se", "Se", "Se", "Se", "Pd", "Pd", "Se", "Se", "Te", "Te", "Te", "Te", "Te", "Te", "Te", "Te", "Te", "Te", "Te", "Te", "Te", "Te", "Pd", "Pd", "Pd", "Pd", "Pd", "Pd", "Pd", "Pd", "Pd", "Pd", "Pd", "Pd", "Pd", "Pd", "Te", "Te", "Te", "Te", "Te", "Te", "Te", "Te", "Te", "Te", "Te", "Te", "Te", "Te", "Te", "Te", "Te", "Te", "Te", "Te", "Te", "Te", "Te", "Te", "Te", "Te", "Te", "Te", "Pd", "Pd", "Pd", "Pd", "Pd", "Pd", "Pd", "Pd", "Pd", "Pd", "Pd", "Pd", "Pd", "Pd", "Te", "Te", "Te", "Te", "Te", "Te", "Te", "Te", "Te", "Te", "Te", "Te", "Te", "Te"], "positions_A": [[-21.671, 34.627, 19.786], [-20.129, 37.589, 19.696], [-19.485, 35.358, 18.956], [-16.623, 38.259, 18.951], [-18.842, 38.924, 18.192], [-17.256, 36.041, 18.191], [-21.722, 40.51, 19.516], [-20.091, 43.414, 19.55], [-19.486, 41.182, 18.814], [-16.657, 44.115, 18.782], [-18.882, 44.789, 17.978], [-17.212, 41.82, 18.174], [-16.071, 28.808, 19.52], [-14.423, 31.729, 19.488], [-13.868, 29.496, 18.716], [-11.032, 32.424, 18.727], [-13.236, 33.129, 17.946], [-11.622, 30.164, 18.006], [-15.993, 34.626, 19.641], [-14.4, 37.539, 19.662], [-13.832, 35.355, 18.746], [-11.004, 38.291, 18.793], [-13.256, 38.997, 18.155], [-11.618, 36.073, 17.989], [-10.375, 22.942, 19.605], [-8.814, 25.859, 19.609], [-8.207, 23.657, 18.739], [-5.376, 26.591, 18.79], [-7.612, 27.331, 18.166], [-5.994, 24.378, 17.992], [-10.476, 28.833, 19.646], [-8.896, 31.751, 19.702], [-8.247, 29.533, 18.951], [-5.391, 32.442, 18.891], [-7.635, 33.066, 18.118], [-6.035, 30.223, 18.208], [-11.56, 13.083, 14.959], [-12.713, 16.781, 14.918], [-6.287, 8.46, 15.046], [-7.52, 12.212, 15.043], [-8.744, 16.0, 14.989], [-9.884, 19.713, 14.974], [0.183, 0.006, 14.958], [-0.967, 3.856, 15.012], [-2.264, 7.551, 15.094], [-3.464, 11.401, 15.1], [-4.677, 15.131, 15.091], [2.969, 2.926, 14.959], [1.851, 6.757, 15.069], [0.579, 10.48, 15.117], [-9.265, 13.721, 13.631], [-10.47, 17.479, 13.565], [-4.005, 9.119, 13.719], [-5.234, 12.881, 13.692], [-6.443, 16.631, 13.655], [-13.304, 14.549, 13.552], [-14.518, 18.262, 13.556], [1.248, 4.531, 13.631], [0.01, 8.252, 13.72], [-1.187, 12.026, 13.716], [-8.064, 9.952, 13.673], [-11.698, 21.178, 13.585], [4.062, 7.44, 13.65], [-2.812, 5.332, 13.693], [-11.021, 15.213, 12.247], [-12.263, 18.953, 12.211], [-5.774, 10.62, 12.354], [-6.982, 14.378, 12.311], [-8.195, 18.122, 12.259], [-15.105, 16.022, 12.214], [0.658, 2.291, 12.273], [-0.556, 6.031, 12.332], [-1.743, 9.774, 12.37], [-2.961, 13.529, 12.356], [-9.815, 11.449, 12.307], [3.492, 5.207, 12.278], [2.255, 8.936, 12.344], [-4.571, 6.859, 12.366], [-11.686, 12.946, 9.82], [-12.895, 16.704, 9.82], [-6.448, 8.352, 9.82], [-7.656, 12.111, 9.82], [-8.865, 15.869, 9.82], [-10.074, 19.628, 9.82], [0.0, 0.0, 9.82], [-1.209, 3.758, 9.82], [-2.418, 7.517, 9.82], [-3.627, 11.276, 9.82], [-4.836, 15.034, 9.82], [2.821, 2.923, 9.82], [1.612, 6.682, 9.82], [0.403, 10.44, 9.82], [-9.403, 13.642, 8.475], [-10.612, 17.4, 8.475], [-4.164, 9.048, 8.475], [-5.373, 12.807, 8.475], [-6.582, 16.565, 8.475], [-13.432, 14.477, 8.475], [-14.641, 18.236, 8.475], [1.075, 4.454, 8.475], [-0.134, 8.213, 8.475], [-1.343, 11.972, 8.475], [-8.194, 9.884, 8.475], [-11.82, 21.159, 8.475], [3.895, 7.378, 8.475], [-2.955, 5.29, 8.475], [-11.149, 15.173, 7.093], [-12.358, 18.932, 7.093], [-5.91, 10.58, 7.093], [-7.119, 14.338, 7.093], [-8.328, 18.096, 7.093], [-15.178, 16.008, 7.093], [0.537, 2.227, 7.093], [-0.672, 5.986, 7.093], [-1.88, 9.744, 7.093], [-3.089, 13.503, 7.093], [-9.94, 11.415, 7.093], [3.358, 5.15, 7.093], [2.149, 8.909, 7.093], [-4.701, 6.821, 7.093]]}}], "notes_on_the_results": {"notes": ["the contact's top layer has distorted, by up to 0.11 Å, as in a charge density wave that fits this cell or by the sheet's pull, while the slab's bottom was held flat, so the barriers and the step in the vacuum level include any change that this makes in the contact"]}, "run_times": ["starting structure from the learned potential PET-MAD (120 atoms): 66 s on 16 vCPUs (AMD EPYC).", "r²SCAN+rVV10 relaxation in our DFT code (120 atoms): 702 s on 60 vCPUs (AMD EPYC).", "r²SCAN+rVV10 single point in our DFT code (120 atoms): 252 s on 60 vCPUs (AMD EPYC).", "r²SCAN+rVV10 single points on the whole and its two parts in our DFT code (120 atoms): 254 s on 60 vCPUs (AMD EPYC)."]}